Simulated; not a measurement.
{"material": "amorphous Sb₃₀Te₇₀", "family": "infrared chalcogenide glasses", "design": {"base": "Te", "second": "Sb", "second_percent": 30, "third": null, "third_percent": 0, "fourth": null, "fourth_percent": 0}, "nominal_atomic_percent": {"Sb": 30.0, "Te": 70.0}, "method": "One cell of this glass, which learned potentials quenched from the melt and DFT then relaxed. One cell's values scatter about the glass's. The melts were cooled under a load, which was chosen to bring six trial glasses near their measured densities. So fast a quench leaves more disorder than a real glass has, and the composition may really crystallise or unmix. VASP then calculated the cells in r²SCAN+rVV10 at one k-point, without spin. A cell counts as relaxed if no force is over 0.15 eV/Å. A learned potential proposes how the ions follow a strain or a field, and directions in which it slides are pinned. That can leave one cell's modulus a fifth too high. The moduli are Voigt's averages, an upper bound. Neighbours are counted within 0.4 Å of the sum of their covalent radii but not across four-membered rings, and their means are over the atoms. The mean bond length averages each kind of bond's median. The formation energy is from the elements' crystals and molecules, whose runs had their own cutoff and k-meshes, with no correction. The electrons' responses are plain r²SCAN's. The spectrum is of independent electrons on a finer mesh, with the empty bands raised by HSE06's shift. Tauc's line is fitted where α is 100,000 to 400,000 per cm. The index is at 1550 nm, from that spectrum alone. The index leaves out the defects' absorption, below the Tauc gap or under 0.25 eV in r²SCAN. A nearly gapless cell's index can be a fifth from the others'.", "check_against_measurements": {"summary": "Against measurements on chalcogenide films and glasses, this method's mean error, and its root-mean-square error in a change, were: density 3% low and 4% (32 cases, and 1 with no value); Young's modulus 14% low and 20% (32 cases); index 7% high and 11% (18 cases); dielectric constant κ 4% high and 24% (8 cases, and 2 with no value); Tauc gap 22% low and 29% (27 cases). Over amorphous materials of all sorts, they were 1% high and 2% for 50 bond lengths, and 1% high and 13% for 53 coordination numbers. Between like materials the Tauc gap did no better than predicting no change. There were too few cases to judge dielectric constant κ. No formation energy or thermal conductivity was compared.", "properties": {"density": {"bar": "met", "least_change_taken_as_resolved": "10%"}, "Young's modulus": {"bar": "missed, with an error in a change of 20%, against a bar of 13% and 44% for predicting no change", "least_change_taken_as_resolved": "22%"}, "refractive index": {"bar": "missed, with an error in a change of 11%, against a bar of 3.5% and 22% for predicting no change", "least_change_taken_as_resolved": "13%"}, "mean bond length": {"bar": "missed, with an error in a change of 2.7% among films, against a bar of 2% and 22% for predicting no change", "least_change_taken_as_resolved": "4%"}, "mean coordination number": {"bar": "missed, with an error in a change of 13% (15% among films), against a bar of 10% and 69% for predicting no change", "least_change_taken_as_resolved": "17%"}}, "failed": {"Tauc gap, between like materials": "an error in a change of 29%, against a bar of 9% and 24% for predicting no change"}}, "atoms_in_the_cell": {"Sb": 30, "Te": 70}, "density_g_per_cm3": 5.92, "youngs_modulus_gpa": 18.58, "mean_coordination": 2.64, "mean_bond_length_angstrom": 2.908, "formation_energy_ev_per_atom": 0.023, "refractive_index": 5.168, "tauc_gap_ev": 0.55, "bulk_modulus_gpa": 18.524, "shear_modulus_gpa": 6.97, "hse06_gap_between_levels_at_gamma_ev": 0.318, "failures": ["It gave no response to a field. Its gap in r²SCAN is under 0.25 eV, which is too narrow for a finite field."], "structure_from_the_learned_potential": {"cubic_cell_side_angstrom": 15.022, "positions_angstrom": {"Sb": [[14.572, 3.105, 14.472], [3.317, 9.312, 4.218], [3.627, 3.502, 9.162], [6.66, 6.752, 2.276], [0.381, 3.641, 6.574], [13.876, 7.158, 13.095], [10.802, 4.463, 12.773], [12.581, 3.439, 3.063], [14.176, 12.361, 3.524], [13.411, 8.412, 2.079], [14.679, 11.244, 14.381], [10.564, 14.702, 11.111], [6.378, 5.261, 12.031], [8.013, 11.514, 9.802], [6.61, 1.196, 10.846], [0.396, 7.936, 8.457], [8.389, 1.665, 1.103], [3.295, 3.38, 2.955], [0.488, 0.099, 0.495], [2.582, 5.548, 14.969], [5.691, 12.523, 3.32], [3.872, 12.999, 14.379], [3.693, 11.232, 7.893], [4.514, 1.317, 5.934], [11.453, 14.063, 0.361], [13.118, 0.454, 7.828], [11.922, 10.6, 11.181], [12.181, 5.526, 8.504], [10.006, 8.51, 5.36], [1.338, 13.857, 11.219]], "Te": [[4.397, 10.175, 10.548], [9.354, 14.287, 2.563], [4.094, 3.071, 0.26], [2.182, 11.389, 12.678], [11.699, 9.046, 13.662], [12.446, 11.936, 5.862], [12.487, 11.358, 1.499], [2.29, 0.286, 7.762], [6.699, 11.495, 7.061], [9.382, 4.452, 5.74], [6.848, 8.94, 10.16], [4.621, 10.421, 1.025], [9.906, 7.301, 2.81], [0.381, 1.598, 9.858], [7.334, 8.091, 6.297], [0.617, 8.298, 0.259], [1.388, 12.434, 1.317], [3.584, 8.534, 6.916], [10.453, 1.573, 14.222], [7.829, 12.586, 0.967], [0.138, 1.236, 4.85], [12.537, 5.031, 0.035], [7.537, 14.859, 13.246], [10.991, 14.402, 6.08], [9.757, 11.125, 4.357], [13.044, 0.234, 2.388], [6.247, 9.234, 3.942], [13.844, 14.016, 13.44], [10.214, 9.988, 8.944], [3.172, 12.134, 4.75], [9.024, 10.048, 1.695], [14.928, 9.612, 4.176], [11.528, 6.653, 11.041], [9.278, 5.957, 8.124], [6.705, 14.013, 5.789], [2.522, 0.505, 3.38], [11.297, 2.278, 9.345], [5.091, 5.948, 9.323], [6.765, 8.871, 14.976], [12.897, 6.236, 4.096], [9.185, 1.645, 7.198], [12.768, 8.177, 7.647], [6.071, 2.55, 8.045], [4.556, 3.112, 12.027], [9.915, 12.142, 12.427], [5.875, 12.756, 12.303], [8.33, 3.457, 10.83], [0.61, 4.174, 1.897], [9.701, 3.613, 2.711], [6.614, 5.184, 5.002], [7.068, 4.581, 14.935], [5.109, 14.862, 1.843], [0.707, 11.364, 8.771], [12.723, 13.462, 9.817], [0.245, 5.217, 9.219], [9.148, 6.395, 14.245], [0.536, 6.011, 5.034], [4.222, 7.433, 13.249], [8.521, 14.551, 9.097], [12.32, 3.208, 5.923], [3.865, 6.407, 2.663], [1.068, 4.623, 12.642], [3.225, 4.06, 6.202], [0.049, 13.156, 6.755], [2.552, 0.438, 13.256], [2.852, 6.883, 10.868], [6.212, 2.602, 3.777], [3.892, 14.099, 9.757], [0.175, 8.903, 11.182], [13.163, 2.313, 11.588]]}}, "structure_relaxed_by_dft": {"cubic_cell_side_angstrom": 15.227, "positions_angstrom": {"Sb": [[14.699, 3.154, 14.843], [3.132, 9.694, 4.143], [3.66, 3.747, 9.302], [6.687, 7.004, 2.417], [0.223, 3.627, 6.74], [13.994, 7.194, 13.245], [10.931, 4.452, 13.066], [12.723, 3.303, 3.432], [14.426, 12.392, 3.548], [13.895, 8.476, 2.051], [15.102, 11.399, 14.415], [10.652, 14.957, 11.346], [6.559, 5.172, 12.319], [8.55, 11.538, 10.344], [6.528, 1.237, 10.997], [0.472, 8.103, 8.724], [8.814, 1.654, 1.054], [3.355, 3.573, 2.963], [0.612, 0.034, 0.449], [2.566, 5.685, 15.196], [5.584, 12.839, 3.521], [3.943, 13.07, 14.288], [3.859, 11.369, 7.843], [4.494, 1.586, 5.99], [11.729, 14.081, 0.359], [13.222, 0.235, 7.909], [12.233, 10.838, 11.911], [12.414, 5.613, 8.738], [10.34, 8.666, 5.071], [1.453, 14.141, 11.216]], "Te": [[4.645, 10.29, 10.513], [9.533, 14.445, 2.503], [4.023, 3.192, 0.251], [2.252, 11.463, 12.633], [11.81, 8.994, 14.08], [12.467, 12.005, 5.703], [12.872, 11.182, 1.496], [2.382, 0.119, 7.521], [6.696, 11.865, 7.166], [9.577, 4.531, 5.805], [7.157, 9.115, 10.449], [4.877, 10.685, 0.833], [9.997, 7.625, 2.482], [0.59, 1.481, 9.647], [7.761, 8.296, 6.248], [0.748, 8.474, 0.077], [1.554, 12.588, 1.223], [3.552, 8.708, 6.759], [11.02, 1.431, 14.514], [7.604, 12.877, 1.096], [0.1, 1.369, 4.931], [12.678, 5.133, 0.066], [7.143, 15.113, 13.453], [10.935, 14.573, 6.313], [9.933, 11.337, 4.308], [13.363, 15.096, 2.451], [6.436, 9.436, 4.008], [14.107, 14.186, 13.649], [10.704, 9.821, 9.705], [2.97, 12.441, 4.888], [9.137, 10.373, 1.442], [0.101, 9.545, 4.328], [11.608, 6.642, 11.317], [9.537, 6.114, 8.156], [6.63, 14.271, 5.805], [2.577, 0.721, 3.362], [11.691, 2.252, 9.733], [4.739, 6.358, 9.443], [6.998, 9.193, 15.07], [12.869, 6.078, 4.296], [9.398, 1.509, 7.584], [13.09, 8.146, 7.671], [6.061, 2.731, 8.133], [4.53, 3.204, 12.029], [9.879, 12.373, 12.846], [5.923, 12.88, 12.138], [8.466, 3.336, 11.163], [0.547, 4.354, 1.975], [9.893, 3.667, 2.76], [6.805, 5.429, 4.969], [6.945, 4.51, 15.114], [5.027, 15.099, 1.916], [0.593, 11.499, 8.927], [12.724, 13.565, 10.004], [0.328, 5.341, 9.409], [9.126, 6.253, 14.306], [0.31, 5.945, 5.083], [4.372, 7.394, 13.608], [8.521, 14.716, 9.361], [12.29, 3.095, 6.257], [3.812, 6.701, 2.505], [0.883, 4.604, 12.872], [3.044, 4.174, 6.209], [15.086, 13.169, 6.892], [2.594, 0.431, 13.364], [2.797, 7.039, 11.317], [6.263, 2.96, 3.679], [3.947, 14.364, 9.723], [14.882, 9.201, 11.295], [13.852, 2.325, 11.622]]}}, "run_times": ["melt and quench on a learned NEP in LAMMPS, and an anneal on PET-MAD-S 1.6, 6 runs (100 atoms): 824 to 1,318 s each on 4 vCPUs (AMD EPYC).", "r²SCAN+rVV10 relaxation in VASP, 6 runs (100 atoms): 914 to 2,925 s each on 16 vCPUs (AMD EPYC, Intel Xeon).", "r²SCAN response to a field in VASP, with no result, 3 runs: 72 to 113 s each on 16 vCPUs (AMD EPYC, Intel Xeon).", "r²SCAN+rVV10 elastic constants in VASP, 6 runs (100 atoms): 934 to 2,291 s each on 16 vCPUs (AMD EPYC).", "HSE06 levels in VASP, 4 runs (100 atoms): 179 to 279 s each on 16 vCPUs (AMD EPYC).", "r²SCAN optical spectrum in VASP, 4 runs (100 atoms): 511 to 760 s each on 16 vCPUs (AMD EPYC, Intel Xeon).", "r²SCAN response to a field in VASP (100 atoms): 11,767 s on 16 vCPUs (AMD EPYC)."]}